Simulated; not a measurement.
{"formula": "Zr3TiSn2", "space_group": "Ibam", "property": "Mössbauer parameters", "of": {"nucleus": "119Sn"}, "method": {"name": "r²SCAN", "program": "dft", "known_error": "In our tests its isomer shifts missed 27 measured ones by 0.12 mm/s on average, and its splittings were typically a quarter off, and too large for tin(II)."}, "notes": ["The parameters are for atoms at rest. Velocities are for the γ ray of 23.87 keV. The splitting has the sign of eQVzz, for the excited level's tabulated quadrupole moment Q of −132 mb (Stone, IAEA, INDC(NDS)-0833, 2021).", "The hyperfine field rests on the calculated magnetic order, leaves out its orbital and dipolar parts, and isn't given as a value. At Sb in Pd₂MnSb it was 15% too large (Phys. Rev. C 13, OSTI 7362589).", "The isomer shift is against CaSnO₃ or SnO₂, from the density at the nucleus by a straight line that is fitted to the measured shifts of 27 sites. How well it ranks similar crystals hasn't been tested.", "Spin–orbit coupling is left out, which can move the gradients at and beside Sn. In our tests it moved some heavy elements' by next to nothing, and Bi's in Bi₂Se₃ by over half.", "The gradients are those of the magnetic state, whose order, uneven filling of the orbitals or slight distortion can give a site a gradient or an asymmetry that the structure's symmetry forbids.", "A range runs over a site's atoms, which the magnetic state makes differ.", "The remaining notes are on the crystal's structure and ground state.", "r²SCAN can give a metal moments that are too large, or that the real one lacks, and can choose the wrong order."], "values": {"sites": {"Sn": {"isomer_shift_mm_per_s": 1.66, "quadrupole_splitting_mm_per_s": 0.31, "Vzz_1e21_V_per_m2": -3.69, "asymmetry": {"from": 0.22, "to": 0.24}, "Vzz_axis": "at 54° to its shortest bond (to Ti)", "contact_hyperfine_field_T": null}}}, "structure": {"cell": {"a": 5.78, "b": 15.899, "c": 5.771}, "sites": [["Zr", "4a", 0, 0, 0.25], ["Zr", "8j", 0.2429, 0.1791, 0], ["Ti", "4b", 0.5, 0, 0.25], ["Sn", "8j", 0.2393, 0.3651, 0]], "relaxed_in": "r²SCAN", "starting_structure": "a calculated one from the Alexandria database"}, "ground_state": {"method": "r²SCAN", "program": "dft", "energy_above_hull_meV_per_atom": 34, "magnetic_order": "antiferromagnetic"}, "notes_on_the_results": {"notes": ["At Sn the calculation gives a contact hyperfine field of size 5.9 to 6.6 T.", "By Löwdin's projections, Sn's valence shell holds 1.34 s and 3.29 p electrons, of which the p orbital along the axis of Vzz holds 1.14 electrons, and the two across it 1.08 each on average. These counts move charge from anions to cations, so they compare only between sites with like neighbours, and to about 0.03 electron. In our tests an imbalance of under 0.2 electron followed the gradient poorly. In a few test crystals an s electron was worth about +3.6 mm/s of shift, and a p electron −0.4.", "The remaining notes are on the crystal's structure and ground state.", "The crystal's relaxation began in space group C2/c with 12 atoms in the primitive cell, and ended within 0.03 Å of the higher symmetry of space group Ibam."]}, "run_times": {"this_property": ["r²SCAN single point with electric field gradients, 2 runs (24 atoms, spin-polarised): 1.7 min (180 k-points) and 15 min (378 k-points) on 16 vCPUs.", "r²SCAN single point (24 atoms, 180 k-points, spin-polarised): 2.5 min on 16 vCPUs (AMD EPYC).", "Together these used 5.0 vCPU-hours."]}}